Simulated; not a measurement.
{"material": "amorphous Hf₀.₅Zr₀.₅O₁.₄₅N₀.₃₆ on Si", "family": "amorphous insulators on silicon, germanium and other cubic channels", "design": {"channel": "Si", "host": "Zr", "guest": "Hf", "share": 0.5, "nitrogen": 0.2}, "what": "one periodic stack of amorphous Hf₀.₅Zr₀.₅O₁.₄₅N₀.₃₆ and Si(001), with two interfaces", "formula": "Hf20Zr20N18O69Si88", "method": "A stack is periodic, with two abrupt interfaces on Si(001), and has no native oxide, interlayer, hydrogen or fixed charge. The insulator has just enough extra anions to take the electrons of the faces' cut bonds. The insulator was melted and quenched between the faces by the learned potential PET-MAD, with every mass set to 25 u, under restraints that keep the channel whole, its back bonds free of anions, the anions apart and the film unpolarised. Then r²SCAN relaxed it for up to about eight steps at one k-point, with the channel's inner planes held, and lined up the two sides by the potentials at their atoms. The insulator's edges are medians over 6 cells of the glass alone, which PET-MAD quenched and r²SCAN relaxed. They are from PBE0 with 1/ε∞ of exact exchange, in one snapshot of PET-MAD's zero-point and 300 K vibrations. The channel's edges are HSE06's at r²SCAN's lattice, with the valence edge raised as spin–orbit coupling raises r²SCAN's. The code is our DFT code, but for the channel's lattice and spin–orbit shift and the glass's ε∞, which are VASP's.", "check_against_measurements": {"summary": "This method failed its check, against internal photoemission from one group on 12 channels and photoemission from seven groups on silicon. Between channels, a change in the insulator's conduction edge over the channel's valence edge was 0.68 eV off (root mean square), where 0.5 was allowed and predicting no change gives 0.70. A change of insulator was 0.69 eV off for electrons, against 0.64, and 0.87 for holes, against 0.92. Without silica, both were about twice as far off as predicting no change. Against internal photoemission, the conduction edges of insulators other than silica lay 0.5 eV too low on silicon, on average, and 0.5 eV too high on germanium. Barriers for holes were 0.7 eV too high on average, and Al₂O₃'s and HfO₂'s on silicon 0.9 to 2.3 eV too high. Nine of the alloy channels weren't compared, SiGe among them. The channel's gap, which the barrier for electrons subtracts, is unchecked, as are the density, the permittivity and the bonds.", "properties": {}}, "caveats": ["The potential feels no long-range field, and it sets where the ions near the interface end up, and so the interface's dipole. Melting eight pairs again in r²SCAN moved their mean barriers by up to 0.7 eV, and the standard errors leave that out.", "A stack has a gap if r²SCAN gives it over 0.3 eV at its one k-point. The others are averaged in, and the mean is unsound if they are the majority.", "By our own rule, a cell is partly crystallised if its cations' strongest Bragg peak is over half a perfect crystal's. Glassy ones have 0.15 to 0.4 of it, and some lie between.", "The hybrid's gaps of these glasses can miss those of real films by about 2 eV either way. Silica's is 9.9 eV against a measured 8.9 (Afanas'ev and Stesmans, 2000)."], "against_photoemission": "This very pair wasn't compared. In the check's Al₂Hf₂O₇ on Si, the insulator's conduction edge over the channel's valence edge is 0.76 eV below one group's measured value, and the barrier for holes is 1.77 eV above one group's measured value. In the check's HfO₂ on Si, the insulator's conduction edge over the channel's valence edge is 0.65 eV below the median of 3 series of measurements (whose values span 0.1 eV), and the barrier for holes is 1.12 eV above the median of 6 series of measurements (whose values span 0.6 eV). In the check's Hf₀.₇Si₀.₃O₂ on Si, the insulator's conduction edge over the channel's valence edge is 0.37 eV below the median of 2 series of measurements (whose values span 0.5 eV), and the barrier for holes is 1.20 eV above the median of 2 series of measurements (whose values span 0.6 eV). In the check's Hf₀.₉Si₀.₁O₂ on Si, the insulator's conduction edge over the channel's valence edge is 0.25 eV below one group's measured value, and the barrier for holes is 0.63 eV above one group's measured value. In the check's ZrO₂ on Si, the insulator's conduction edge over the channel's valence edge is 0.57 eV below the median of 3 series of measurements (whose values span 1.0 eV), and the barrier for holes is 0.30 eV above the median of 3 series of measurements (whose values span 0.6 eV). Nitrogen moves the valence edge, and this design may miss by another amount.", "this_stack": {"electron_barrier_ev": 0.574, "hole_barrier_ev": 2.621, "r2scan_gap_at_one_k_point_ev": 1.317}, "mean_of_all_stacks": {"electron_barrier_ev": 1.124, "hole_barrier_ev": 2.072, "percent_with_a_gap": 80.0}, "partly_crystallised": false, "strongest_bragg_peak_of_the_cations": 0.402, "mean_atom_of_the_channel_faces": {"bonds_to_insulator_anions": 2.0, "bonds_to_insulator_cations": 0.062, "bonds_along_the_face": 0.0, "share_with_under_four_bonds": 0.0}, "largest_force_left_ev_angstrom": 0.071, "quench_ps": 14.4, "structure_from_learned_potential": {"lattice_angstrom": [[10.88, 0.0, 0.0], [0.0, 10.88, 0.0], [0.0, 0.0, 30.098]], "sites_fractional": [["Si", 0.9686, 0.9973, 0.45], ["Si", 0.2807, 0.2869, 0.4581], ["Si", 0.9795, 0.4789, 0.45], ["Si", 0.258, 0.7798, 0.4525], ["Si", 0.4738, 0.9795, 0.4512], ["Si", 0.7595, 0.2868, 0.4483], ["Si", 0.4739, 0.5133, 0.4518], ["Si", 0.7716, 0.7746, 0.4503], ["Si", 0.1281, 0.3727, 0.409], ["Si", 0.3742, 0.1338, 0.4104], ["Si", 0.121, 0.8905, 0.4081], ["Si", 0.3609, 0.6379, 0.4049], ["Si", 0.6187, 0.3978, 0.4068], ["Si", 0.8634, 0.1361, 0.4053], ["Si", 0.62, 0.8746, 0.4072], ["Si", 0.8777, 0.6285, 0.4069], ["Si", 0.002, 0.2507, 0.362], ["Si", 0.2519, 0.008, 0.3628], ["Si", 0.0042, 0.7545, 0.3624], ["Si", 0.2464, 0.5001, 0.3617], ["Si", 0.5024, 0.255, 0.3635], ["Si", 0.7458, 0.0005, 0.3616], ["Si", 0.499, 0.75, 0.3611], ["Si", 0.7524, 0.5065, 0.3609], ["Si", 0.125, 0.125, 0.3163], ["Si", 0.375, 0.375, 0.3163], ["Si", 0.125, 0.625, 0.3163], ["Si", 0.375, 0.875, 0.3163], ["Si", 0.625, 0.125, 0.3163], ["Si", 0.875, 0.375, 0.3163], ["Si", 0.625, 0.625, 0.3163], ["Si", 0.875, 0.875, 0.3163], ["Si", 0.0, 0.0, 0.2711], ["Si", 0.25, 0.25, 0.2711], ["Si", 0.0, 0.5, 0.2711], ["Si", 0.25, 0.75, 0.2711], ["Si", 0.5, 0.0, 0.2711], ["Si", 0.75, 0.25, 0.2711], ["Si", 0.5, 0.5, 0.2711], ["Si", 0.75, 0.75, 0.2711], ["Si", 0.125, 0.375, 0.2259], ["Si", 0.375, 0.125, 0.2259], ["Si", 0.125, 0.875, 0.2259], ["Si", 0.375, 0.625, 0.2259], ["Si", 0.625, 0.375, 0.2259], ["Si", 0.875, 0.125, 0.2259], ["Si", 0.625, 0.875, 0.2259], ["Si", 0.875, 0.625, 0.2259], ["Si", 0.0, 0.25, 0.1807], ["Si", 0.25, 0.0, 0.1807], ["Si", 0.0, 0.75, 0.1807], ["Si", 0.25, 0.5, 0.1807], ["Si", 0.5, 0.25, 0.1807], ["Si", 0.75, 0.0, 0.1807], ["Si", 0.5, 0.75, 0.1807], ["Si", 0.75, 0.5, 0.1807], ["Si", 0.125, 0.125, 0.1356], ["Si", 0.375, 0.375, 0.1356], ["Si", 0.125, 0.625, 0.1356], ["Si", 0.375, 0.875, 0.1356], ["Si", 0.625, 0.125, 0.1356], ["Si", 0.875, 0.375, 0.1356], ["Si", 0.625, 0.625, 0.1356], ["Si", 0.875, 0.875, 0.1356], ["Si", 0.0017, 0.9971, 0.088], ["Si", 0.2571, 0.2451, 0.0881], ["Si", 0.0054, 0.4946, 0.0899], ["Si", 0.2551, 0.7448, 0.091], ["Si", 0.5001, 0.0001, 0.0881], ["Si", 0.7575, 0.2442, 0.0897], ["Si", 0.5079, 0.4916, 0.087], ["Si", 0.7536, 0.746, 0.0894], ["Si", 0.1331, 0.3699, 0.0434], ["Si", 0.3747, 0.1205, 0.0383], ["Si", 0.1334, 0.8683, 0.0451], ["Si", 0.3777, 0.6204, 0.0439], ["Si", 0.6419, 0.364, 0.0409], ["Si", 0.8768, 0.1193, 0.0406], ["Si", 0.6295, 0.8699, 0.0443], ["Si", 0.8834, 0.6215, 0.0445], ["Si", 0.9919, 0.265, 0.9979], ["Si", 0.2635, 0.9689, 0.9937], ["Si", 0.0333, 0.7213, 0.0011], ["Si", 0.2368, 0.5144, 0.9973], ["Si", 0.5386, 0.2091, 0.9962], ["Si", 0.7368, 0.0001, 0.9952], ["Si", 0.4781, 0.7712, 0.0012], ["Si", 0.7916, 0.4816, 0.9955], ["Zr", 0.4813, 0.9938, 0.8302], ["O", 0.2981, 0.5121, 0.7114], ["Zr", 0.934, 0.8422, 0.8992], ["N", 0.501, 0.3667, 0.7967], ["O", 0.1863, 0.1484, 0.6868], ["O", 0.0319, 0.0218, 0.6006], ["Zr", 0.1083, 0.6224, 0.5436], ["Zr", 0.2307, 0.9411, 0.7218], ["O", 0.573, 0.381, 0.6551], ["N", 0.6172, 0.0864, 0.974], ["O", 0.7977, 0.9492, 0.9463], ["N", 0.4485, 0.6394, 0.6322], ["O", 0.0824, 0.4486, 0.6851], ["O", 0.5392, 0.8604, 0.7863], ["O", 0.2924, 0.2015, 0.9224], ["Hf", 0.7012, 0.8076, 0.8237], ["O", 0.5185, 0.004, 0.6322], ["O", 0.1988, 0.7265, 0.4983], ["Zr", 0.786, 0.766, 0.5656], ["O", 0.0366, 0.2128, 0.9495], ["N", 0.0441, 0.435, 0.8768], ["Zr", 0.2122, 0.0749, 0.8866], ["O", 0.4756, 0.5904, 0.7655], ["O", 0.8422, 0.1702, 0.7759], ["O", 0.5296, 0.718, 0.9543], ["N", 0.7931, 0.3777, 0.8591], ["N", 0.9595, 0.6823, 0.718], ["Hf", 0.5002, 0.2088, 0.6459], ["Zr", 0.2838, 0.5607, 0.6416], ["Zr", 0.9455, 0.3612, 0.6177], ["O", 0.2957, 0.6496, 0.8544], ["Hf", 0.6535, 0.5385, 0.6368], ["O", 0.9762, 0.7879, 0.9579], ["N", 0.0506, 0.6933, 0.8756], ["Zr", 0.8918, 0.5494, 0.8617], ["Zr", 0.1831, 0.1074, 0.6233], ["O", 0.2494, 0.2661, 0.5105], ["O", 0.7613, 0.4327, 0.5936], ["Zr", 0.55, 0.9941, 0.5618], ["O", 0.032, 0.5223, 0.4984], ["O", 0.787, 0.2314, 0.9356], ["O", 0.9854, 0.0491, 0.5006], ["Hf", 0.9023, 0.8557, 0.7432], ["Zr", 0.216, 0.3346, 0.6999], ["O", 0.2298, 0.2862, 0.7661], ["N", 0.8405, 0.1074, 0.864], ["O", 0.9696, 0.7354, 0.5702], ["O", 0.5972, 0.1782, 0.5864], ["N", 0.5258, 0.4766, 0.8899], ["O", 0.5942, 0.8238, 0.6749], ["O", 0.9104, 0.3899, 0.9856], ["O", 0.3379, 0.0327, 0.7595], ["N", 0.2756, 0.546, 0.5687], ["Hf", 0.7871, 0.2106, 0.7143], ["O", 0.0562, 0.9626, 0.7453], ["O", 0.1876, 0.7629, 0.77], ["O", 0.3564, 0.1593, 0.8413], ["O", 0.2939, 0.4165, 0.8556], ["Zr", 0.533, 0.7441, 0.7348], ["N", 0.741, 0.954, 0.5765], ["O", 0.4999, 0.5891, 0.4972], ["Hf", 0.4017, 0.2092, 0.7766], ["O", 0.1986, 0.9844, 0.9453], ["Zr", 0.9401, 0.2599, 0.8944], ["Zr", 0.9045, 0.0654, 0.5594], ["O", 0.3737, 0.8688, 0.985], ["O", 0.5671, 0.1213, 0.787], ["O", 0.1303, 0.6176, 0.9761], ["Hf", 0.9659, 0.6629, 0.6461], ["O", 0.4311, 0.2668, 0.7107], ["O", 0.7442, 0.7394, 0.5018], ["N", 0.4538, 0.8329, 0.5697], ["O", 0.7899, 0.7197, 0.8804], ["N", 0.6219, 0.933, 0.866], ["N", 0.0814, 0.1874, 0.847], ["O", 0.1, 0.4942, 0.7818], ["N", 0.8726, 0.8824, 0.8087], ["O", 0.3145, 0.3711, 0.6393], ["O", 0.9064, 0.2603, 0.6706], ["O", 0.2654, 0.9442, 0.6506], ["O", 0.352, 0.1669, 0.5992], ["Hf", 0.4587, 0.6461, 0.5603], ["O", 0.2824, 0.4719, 0.9477], ["Hf", 0.4474, 0.5355, 0.8315], ["O", 0.6958, 0.2508, 0.4955], ["O", 0.8589, 0.2359, 0.5713], ["Hf", 0.1818, 0.791, 0.8369], ["Hf", 0.4178, 0.2962, 0.8925], ["O", 0.8338, 0.5341, 0.6635], ["Zr", 0.6872, 0.2634, 0.8151], ["N", 0.587, 0.2123, 0.8741], ["Hf", 0.6662, 0.317, 0.5553], ["Hf", 0.4235, 0.8401, 0.6409], ["Zr", 0.8032, 0.5698, 0.7359], ["Hf", 0.674, 0.3626, 0.915], ["O", 0.3849, 0.3947, 0.4614], ["O", 0.1524, 0.6865, 0.6615], ["O", 0.3092, 0.9238, 0.8528], ["O", 0.8516, 0.575, 0.7999], ["Zr", 0.9534, 0.0603, 0.8168], ["O", 0.5115, 0.3019, 0.9534], ["O", 0.6562, 0.136, 0.6749], ["O", 0.8195, 0.9841, 0.7041], ["N", 0.7466, 0.5265, 0.9425], ["O", 0.6483, 0.6449, 0.5803], ["O", 0.7286, 0.7456, 0.7525], ["Zr", 0.3108, 0.3472, 0.5678], ["Hf", 0.71, 0.948, 0.6529], ["Hf", 0.1362, 0.6082, 0.7337], ["O", 0.5837, 0.6651, 0.8418], ["O", 0.3684, 0.8774, 0.4641], ["Hf", 0.6219, 0.6359, 0.9093], ["O", 0.0226, 0.5279, 0.6012], ["N", 0.7153, 0.3715, 0.7419], ["Zr", 0.1768, 0.5544, 0.8998], ["O", 0.8735, 0.8832, 0.4558], ["O", 0.8223, 0.7855, 0.6377], ["O", 0.8724, 0.3792, 0.462], ["O", 0.0695, 0.939, 0.8629], ["O", 0.5312, 0.0294, 0.4977], ["Hf", 0.146, 0.3546, 0.8229], ["O", 0.4924, 0.3911, 0.5605], ["Hf", 0.5358, 0.4284, 0.731], ["O", 0.3713, 0.8074, 0.7086], ["O", 0.6277, 0.5843, 0.7032], ["O", 0.1117, 0.2753, 0.6003], ["Hf", 0.6923, 0.075, 0.907]]}, "structure_after_r2scan": {"lattice_angstrom": [[10.88, 0.0, 0.0], [0.0, 10.88, 0.0], [0.0, 0.0, 30.098]], "sites_fractional": [["Si", 0.9703, 0.9985, 0.4494], ["Si", 0.2775, 0.286, 0.4603], ["Si", 0.9782, 0.4786, 0.4504], ["Si", 0.2586, 0.7784, 0.4542], ["Si", 0.472, 0.9787, 0.4519], ["Si", 0.7663, 0.2787, 0.4496], ["Si", 0.4741, 0.5058, 0.453], ["Si", 0.7748, 0.7784, 0.453], ["Si", 0.1284, 0.3737, 0.4101], ["Si", 0.3723, 0.1341, 0.4118], ["Si", 0.1212, 0.8875, 0.409], ["Si", 0.3615, 0.6336, 0.4069], ["Si", 0.6191, 0.3894, 0.4095], ["Si", 0.8654, 0.1333, 0.4039], ["Si", 0.6206, 0.874, 0.409], ["Si", 0.8767, 0.6307, 0.4084], ["Si", 0.0035, 0.2511, 0.3618], ["Si", 0.2509, 0.0069, 0.3631], ["Si", 0.0035, 0.7537, 0.3626], ["Si", 0.2469, 0.4998, 0.3619], ["Si", 0.5011, 0.2532, 0.3638], ["Si", 0.7446, 0.9985, 0.3614], ["Si", 0.499, 0.7486, 0.3621], ["Si", 0.7504, 0.5045, 0.3624], ["Si", 0.125, 0.125, 0.3163], ["Si", 0.375, 0.375, 0.3163], ["Si", 0.125, 0.625, 0.3163], ["Si", 0.375, 0.875, 0.3163], ["Si", 0.625, 0.125, 0.3163], ["Si", 0.875, 0.375, 0.3163], ["Si", 0.625, 0.625, 0.3163], ["Si", 0.875, 0.875, 0.3163], ["Si", 0.0, 0.0, 0.2711], ["Si", 0.25, 0.25, 0.2711], ["Si", 0.0, 0.5, 0.2711], ["Si", 0.25, 0.75, 0.2711], ["Si", 0.5, 0.0, 0.2711], ["Si", 0.75, 0.25, 0.2711], ["Si", 0.5, 0.5, 0.2711], ["Si", 0.75, 0.75, 0.2711], ["Si", 0.125, 0.375, 0.2259], ["Si", 0.375, 0.125, 0.2259], ["Si", 0.125, 0.875, 0.2259], ["Si", 0.375, 0.625, 0.2259], ["Si", 0.625, 0.375, 0.2259], ["Si", 0.875, 0.125, 0.2259], ["Si", 0.625, 0.875, 0.2259], ["Si", 0.875, 0.625, 0.2259], ["Si", 0.0, 0.25, 0.1807], ["Si", 0.25, 0.0, 0.1807], ["Si", 0.0, 0.75, 0.1807], ["Si", 0.25, 0.5, 0.1807], ["Si", 0.5, 0.25, 0.1807], ["Si", 0.75, 0.0, 0.1807], ["Si", 0.5, 0.75, 0.1807], ["Si", 0.75, 0.5, 0.1807], ["Si", 0.125, 0.125, 0.1356], ["Si", 0.375, 0.375, 0.1356], ["Si", 0.125, 0.625, 0.1356], ["Si", 0.375, 0.875, 0.1356], ["Si", 0.625, 0.125, 0.1356], ["Si", 0.875, 0.375, 0.1356], ["Si", 0.625, 0.625, 0.1356], ["Si", 0.875, 0.875, 0.1356], ["Si", 0.0009, 0.9979, 0.0885], ["Si", 0.2557, 0.2453, 0.0887], ["Si", 0.0019, 0.4978, 0.0902], ["Si", 0.2539, 0.7459, 0.0913], ["Si", 0.4971, 0.0011, 0.0889], ["Si", 0.7553, 0.2451, 0.0894], ["Si", 0.5061, 0.4922, 0.0874], ["Si", 0.7523, 0.7465, 0.0905], ["Si", 0.1288, 0.3705, 0.0455], ["Si", 0.3713, 0.12, 0.0382], ["Si", 0.1315, 0.8698, 0.0455], ["Si", 0.3739, 0.6183, 0.0445], ["Si", 0.6356, 0.3642, 0.0403], ["Si", 0.8723, 0.1154, 0.0412], ["Si", 0.6225, 0.8663, 0.0472], ["Si", 0.8782, 0.6249, 0.044], ["Si", 0.9864, 0.2655, 0.0014], ["Si", 0.2639, 0.9655, 0.9939], ["Si", 0.0295, 0.7259, 0.0016], ["Si", 0.229, 0.5148, 0.9995], ["Si", 0.5331, 0.2079, 0.9963], ["Si", 0.7263, 0.9941, 0.9986], ["Si", 0.4766, 0.7667, 0.0025], ["Si", 0.7856, 0.4814, 0.9963], ["Zr", 0.485, 0.9878, 0.8268], ["O", 0.2933, 0.4897, 0.7076], ["Zr", 0.9299, 0.8436, 0.8989], ["N", 0.4874, 0.3601, 0.7962], ["O", 0.2204, 0.1166, 0.6857], ["O", 0.0415, 0.0175, 0.5922], ["Zr", 0.1121, 0.6151, 0.544], ["Zr", 0.2369, 0.9394, 0.7167], ["O", 0.5718, 0.3738, 0.6566], ["N", 0.6127, 0.0844, 0.976], ["O", 0.7778, 0.93, 0.9516], ["N", 0.4528, 0.6309, 0.6318], ["O", 0.0694, 0.4319, 0.6882], ["O", 0.5445, 0.8527, 0.7844], ["O", 0.2919, 0.1929, 0.9198], ["Hf", 0.7033, 0.7955, 0.8223], ["O", 0.5165, 0.9994, 0.6313], ["O", 0.1992, 0.7264, 0.5008], ["Zr", 0.7913, 0.7638, 0.5672], ["O", 0.0366, 0.2179, 0.9533], ["N", 0.0417, 0.4212, 0.8774], ["Zr", 0.2171, 0.0619, 0.8842], ["O", 0.471, 0.5857, 0.7647], ["O", 0.823, 0.1621, 0.7859], ["O", 0.5343, 0.7107, 0.9568], ["N", 0.7948, 0.363, 0.8617], ["N", 0.9608, 0.6693, 0.7195], ["Hf", 0.4983, 0.2031, 0.6456], ["Zr", 0.2879, 0.5507, 0.6394], ["Zr", 0.9457, 0.3595, 0.6301], ["O", 0.2975, 0.6414, 0.8581], ["Hf", 0.6538, 0.5286, 0.6374], ["O", 0.9808, 0.7971, 0.9579], ["N", 0.0486, 0.6822, 0.8761], ["Zr", 0.8891, 0.5381, 0.8637], ["Zr", 0.1948, 0.0882, 0.6189], ["O", 0.244, 0.2596, 0.5131], ["O", 0.7695, 0.4251, 0.5977], ["Zr", 0.5555, 0.9933, 0.5614], ["O", 0.0329, 0.5193, 0.4991], ["O", 0.7865, 0.2188, 0.9361], ["O", 0.995, 0.0659, 0.4973], ["Hf", 0.9039, 0.8456, 0.7412], ["Zr", 0.2077, 0.3133, 0.6914], ["O", 0.2171, 0.2751, 0.7616], ["N", 0.8701, 0.0543, 0.88], ["O", 0.9723, 0.7221, 0.5732], ["O", 0.6041, 0.1776, 0.5877], ["N", 0.5263, 0.4676, 0.8886], ["O", 0.5984, 0.8181, 0.6735], ["O", 0.9021, 0.387, 0.9886], ["O", 0.3396, 0.0183, 0.7618], ["N", 0.2876, 0.5399, 0.5663], ["Hf", 0.7724, 0.1922, 0.7212], ["O", 0.0628, 0.9389, 0.7373], ["O", 0.1893, 0.737, 0.7729], ["O", 0.3546, 0.152, 0.8392], ["O", 0.2883, 0.4087, 0.8544], ["Zr", 0.5346, 0.7369, 0.733], ["N", 0.7463, 0.953, 0.5776], ["O", 0.5101, 0.5886, 0.4961], ["Hf", 0.3885, 0.1989, 0.7732], ["O", 0.2007, 0.9814, 0.9453], ["Zr", 0.9436, 0.2452, 0.8973], ["Zr", 0.9072, 0.0664, 0.555], ["O", 0.3753, 0.8664, 0.9856], ["O", 0.5635, 0.1229, 0.7846], ["O", 0.1235, 0.6174, 0.9797], ["Hf", 0.9704, 0.656, 0.6472], ["O", 0.4251, 0.2593, 0.7088], ["O", 0.746, 0.7363, 0.5041], ["N", 0.4672, 0.8264, 0.569], ["O", 0.7882, 0.715, 0.8811], ["N", 0.6271, 0.9279, 0.8631], ["N", 0.0784, 0.177, 0.8465], ["O", 0.086, 0.4833, 0.7828], ["N", 0.8768, 0.8698, 0.8066], ["O", 0.3239, 0.364, 0.6327], ["O", 0.8905, 0.2538, 0.6804], ["O", 0.2633, 0.9219, 0.6433], ["O", 0.3572, 0.1613, 0.5947], ["Hf", 0.4728, 0.6412, 0.5589], ["O", 0.2735, 0.4691, 0.9503], ["Hf", 0.4433, 0.5315, 0.8316], ["O", 0.7205, 0.2295, 0.4986], ["O", 0.8724, 0.2309, 0.578], ["Hf", 0.1848, 0.7789, 0.8375], ["Hf", 0.4169, 0.2867, 0.8898], ["O", 0.8373, 0.5269, 0.6644], ["Zr", 0.6681, 0.2741, 0.8143], ["N", 0.5883, 0.2019, 0.8743], ["Hf", 0.6893, 0.3076, 0.557], ["Hf", 0.4287, 0.8323, 0.6384], ["Zr", 0.8031, 0.5598, 0.7376], ["Hf", 0.6736, 0.3516, 0.9168], ["O", 0.3838, 0.3933, 0.4723], ["O", 0.1551, 0.6719, 0.6635], ["O", 0.3172, 0.9131, 0.8529], ["O", 0.8322, 0.5686, 0.8028], ["Zr", 0.9448, 0.048, 0.8212], ["O", 0.5055, 0.2948, 0.952], ["O", 0.6468, 0.1278, 0.6774], ["O", 0.8129, 0.9833, 0.7074], ["N", 0.7449, 0.52, 0.9417], ["O", 0.6586, 0.64, 0.5825], ["O", 0.7297, 0.7366, 0.7513], ["Zr", 0.3424, 0.352, 0.561], ["Hf", 0.7115, 0.9464, 0.6535], ["Hf", 0.1356, 0.5918, 0.7343], ["O", 0.5773, 0.6618, 0.8426], ["O", 0.368, 0.8766, 0.467], ["Hf", 0.6188, 0.6301, 0.9093], ["O", 0.0374, 0.5156, 0.6047], ["N", 0.7029, 0.3624, 0.7447], ["Zr", 0.1734, 0.5432, 0.8997], ["O", 0.874, 0.8889, 0.464], ["O", 0.8325, 0.7891, 0.6408], ["O", 0.8713, 0.3797, 0.4642], ["O", 0.0772, 0.9249, 0.8608], ["O", 0.5299, 0.0315, 0.4983], ["Hf", 0.1413, 0.3433, 0.8214], ["O", 0.5211, 0.3993, 0.5605], ["Hf", 0.5261, 0.4228, 0.7302], ["O", 0.3758, 0.8055, 0.7067], ["O", 0.6279, 0.5755, 0.7033], ["O", 0.1074, 0.2544, 0.6283], ["Hf", 0.6929, 0.0599, 0.9091]]}, "definitions": "The barrier for holes is the channel's valence edge less the insulator's, and that for electrons is the insulator's conduction edge less the channel's. By our own rule, the glass's valence edge passes over one filled level for every 20 anions, which in oxides usually puts it 0.2 to 0.7 eV under the highest, and with nitrogen can put it further. Its conduction edge passes over up to as many empty levels that are spread over fewer than ten atoms.", "run_times": ["r²SCAN and HSE06 on the channel's crystal in our DFT code (8 atoms): 26 s on 16 vCPUs (Intel Xeon).", "melt, quench and vibrations of the glass with PET-MAD, 6 runs (101 atoms): 2,020 to 2,096 s each on 4 vCPUs (AMD EPYC).", "r²SCAN relaxation of the glass in our DFT code, 6 runs (101 atoms): 279 to 682 s each on 16 vCPUs (AMD EPYC, Intel Xeon).", "levels of the glass in our DFT code, once with HSE06 and twice with dielectric-dependent PBE0, 6 runs (101 atoms): 320 to 596 s each on 16 vCPUs (AMD EPYC, Intel Xeon).", "melt and quench of the insulator on the channel with PET-MAD, 10 runs (215 atoms): 489 to 1,120 s each on 16 vCPUs (AMD EPYC, Intel Xeon).", "r²SCAN relaxation of the stack in our DFT code, 10 runs (215 atoms): 120 to 419 s each on 16 vCPUs (AMD EPYC)."]}